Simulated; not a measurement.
{"formula": "Sn2P2S6", "space_group": "P2_1/c", "property": "Mössbauer parameters", "of": {"nucleus": "119Sn"}, "method": {"name": "r²SCAN", "program": "dft", "known_error": "In our tests its isomer shifts missed 27 measured ones by 0.12 mm/s on average, and its splittings were typically a quarter off, and too large for tin(II)."}, "notes": ["The parameters are for atoms at rest. Velocities are for the γ ray of 23.87 keV. The splitting has the sign of eQVzz, for the excited level's tabulated quadrupole moment Q of −132 mb (Stone, IAEA, INDC(NDS)-0833, 2021).", "The isomer shift is against CaSnO₃ or SnO₂, from the density at the nucleus by a straight line that is fitted to the measured shifts of 27 sites. How well it ranks similar crystals hasn't been tested.", "Spin–orbit coupling is left out, which can move the gradients at and beside Sn. In our tests it moved some heavy elements' by next to nothing, and Bi's in Bi₂Se₃ by over half.", "The remaining notes are on the crystal's structure and ground state.", "A real form can lie above another if it is made at high pressure or temperature. DFT can also misrank two forms, as r²SCAN puts rutile above anatase, and hcp Co above bcc.", "The gap in r²SCAN is typically 20 to 30% too narrow, by our tests."], "caution": "The crystal's structure or ground state is in some doubt; see the notes after the results.", "values": {"sites": {"Sn": {"isomer_shift_mm_per_s": 3.83, "quadrupole_splitting_mm_per_s": 0.88, "Vzz_1e21_V_per_m2": -10.1, "asymmetry": 0.55, "Vzz_axis": "at 31° to its shortest bond (to S)"}}}, "structure": {"cell": {"a": 6.578, "b": 7.645, "c": 11.519, "beta": 123.82}, "sites": [["Sn", "4e", 0.2404, 0.1492, 0.2836], ["P", "4e", 0.1239, 0.6053, 0.071], ["S", "4e", 0.0976, 0.202, 0.9402], ["S", "4e", 0.2982, 0.6877, 0.9793], ["S", "4e", 0.3537, 0.0003, 0.7623]], "relaxed_in": "r²SCAN", "starting_structure": "a calculated one from the Materials Project"}, "ground_state": {"method": "r²SCAN", "program": "dft", "energy_above_hull_meV_per_atom": 7, "magnetic_order": "none"}, "notes_on_the_results": {"notes": ["By Löwdin's projections, Sn's valence shell holds 1.91 s and 1.54 p electrons, of which the p orbital along the axis of Vzz holds 0.58 electrons, and the two across it 0.48 each on average. These counts move charge from anions to cations, so they compare only between sites with like neighbours, and to about 0.03 electron. In our tests an imbalance of under 0.2 electron followed the gradient poorly. In a few test crystals an s electron was worth about +3.6 mm/s of shift, and a p electron −0.4.", "The remaining notes are on the crystal's structure and ground state.", "The crystal lies 7 meV per atom above another structure of this formula, a measured one (COD 7222638) in space group Pc."]}, "run_times": {"this_property": ["r²SCAN single point with electric field gradients (20 atoms, 80 k-points): 11 s on 16 vCPUs (AMD EPYC).", "r²SCAN single point (20 atoms, 80 k-points): 11 s on 16 vCPUs (AMD EPYC).", "Together these used 5.9 vCPU-minutes."]}}